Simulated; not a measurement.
{"formula": "Fe3CrSb2(PO4)6", "space_group": "R3", "property": "orbital make-up of the electronic states", "method": {"name": "r²SCAN+U (U = 2.5 eV on Fe and 1 eV on Cr), with Löwdin's projections of the states", "program": "our DFT code", "known_error": "In our tests on eleven compounds of Cr to Ni, VASP's U, which acts on other orbitals than our DFT code's, gave the d states 1 to 9 points more of the valence edge, in one made the lowest empty state another band's, and moved the d states' centre up by up to 0.4 eV and the anion's p down by up to 0.6 in the five where those were compared, while another choice of orbitals often changes a share by 10 to 60% of itself."}, "notes": ["Our DFT code projects the states on free atoms' orbitals, made orthogonal by Löwdin's method, and our own script averages over energy, so counts and shares are approximate.", "A shell's centre is the mean energy of the middle 80% of its filled states, over all its element's atoms, and its marks are the means around their 10% and 90% points. Its count includes its share of the bonds, so a formally empty shell has one too.", "What a shell has below the lowest energy that is counted, as in the 2s bands of N, O and F, is left out, so its count can be short.", "Energies are from the valence-band top, and states are counted down to −12 eV, or −17 for Sb 5s. A shell may have gaps between its marks, so its centre is a mean and needn't be a level. Weight in a distant band can pull a mark far out, and the centre too.", "The U lowers the filled states of the shell that it acts on and raises the empty ones, so these figures depend on its size.", "The shares of the highest filled and the lowest empty state are means over any states that are degenerate with them. Those within 0.3 eV can differ, since a flatter band nearby can outweigh that state.", "The rest of the states lies in shells that aren't named, such as most elements' outer s, or in no orbital, as between the atoms. Most metals' empty p shells aren't projected on, so their neighbours' counts and shares take in part of that weight.", "These states are calculated without spin–orbit coupling, which would split Sb 5p.", "The remaining notes are on the crystal's structure and ground state.", "In our tests on oxides, the gap in r²SCAN with a U missed measured ones by 0.5 eV on average, and was about as often too wide as too narrow.", "r²SCAN+U can choose the wrong magnetic order, or give one to a crystal that really has none."], "caution": "The crystal's structure or ground state is in some doubt; see the notes after the results.", "structure": {"cell": {"a": 8.57, "c": 22.176}, "sites": [["Fe", "3a", 0, 0, 0], ["Fe", "3a", 0, 0, 0.1973], ["Fe", "3a", 0, 0, 0.4995], ["Cr", "3a", 0, 0, 0.6984], ["Sb", "3a", 0, 0, 0.3611], ["Sb", "3a", 0, 0, 0.8624], ["P", "9b", 0.0414, 0.6676, 0.7594], ["P", "9b", 0.0436, 0.3768, 0.2603], ["O", "9b", 0.0264, 0.2101, 0.5357], ["O", "9b", 0.0277, 0.8161, 0.0353], ["O", "9b", 0.0149, 0.1872, 0.2569], ["O", "9b", 0.0161, 0.8305, 0.756], ["O", "9b", 0.1396, 0.6742, 0.8167], ["O", "9b", 0.1423, 0.4677, 0.3175], ["O", "9b", 0.1768, 0.4846, 0.5952], ["O", "9b", 0.1741, 0.6869, 0.0945]], "relaxed_in": "r²SCAN+U (U = 2.5 eV on Fe and 1 eV on Cr)", "starting_structure": "a calculated one from the Materials Project"}, "values": {"filled_shells": {"Fe 3d": {"electrons_per_atom": 5.6, "centre_eV": -6.2, "lower_mark_eV": -8.3, "upper_mark_eV": -2.3}, "Cr 3d": {"electrons_per_atom": 4.0, "centre_eV": -2.07, "lower_mark_eV": -5.9, "upper_mark_eV": 0.0}, "Sb 5s": {"electrons_per_atom": 1.8, "centre_eV": -6.46, "lower_mark_eV": -10.8, "upper_mark_eV": -0.9}, "Sb 5p": {"electrons_per_atom": 1.3, "centre_eV": -4.67, "lower_mark_eV": -8.0, "upper_mark_eV": -1.6}, "P 3p": {"electrons_per_atom": 1.0, "centre_eV": -5.55, "lower_mark_eV": -7.7, "upper_mark_eV": -2.7}, "O 2p": {"electrons_per_atom": 5.1, "centre_eV": -3.47, "lower_mark_eV": -7.4, "upper_mark_eV": -1.0}}, "shares_within_0.3_eV_of_the_valence_band_top_percent": {"O 2p": 47, "Cr 3d": 46, "Sb 5s": 1, "P 3p": 1, "Fe 3d": 1, "the rest": 3}, "shares_within_0.3_eV_of_the_conduction_band_bottom_percent": {"Fe 3d": 89, "O 2p": 8, "Sb 5p": 1, "P 3p": 1, "the rest": 2}, "shares_of_the_highest_filled_state_percent": {"O 2p": 50, "Cr 3d": 44, "Sb 5s": 1, "P 3p": 1, "Fe 3d": 1, "the rest": 3}, "shares_of_the_lowest_empty_state_percent": {"Fe 3d": 91, "O 2p": 6, "the rest": 3}, "other_spins_edge_below_the_valence_band_top_eV": 0.48, "other_spins_edge_above_the_conduction_band_bottom_eV": 0.03, "top_and_bottom_have_opposite_spins": true}, "ground_state": {"method": "r²SCAN+U", "program": "our DFT code", "energy_above_hull_meV_per_atom": 41, "magnetic_order": "ferrimagnetic", "kind_of_order_is_decided_in_this_method": false}, "notes_on_the_results": {"notes": ["The remaining notes are on the crystal's structure and ground state.", "The magnetic order is undecided, since the lowest states are too close to rank with confidence."]}, "run_times": {"this_property": ["Our DFT code, r²SCAN+U single point with density of states (36 atoms, 4×4×4 k-mesh, 8×8×8 k-mesh for the density of states, spin-polarised): 4.6 min on 16 vCPUs (AMD EPYC)."]}}